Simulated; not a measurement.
{"formula": "KBaHI2", "space_group": "P4/nmm", "property": "electric field gradients and quadrupole couplings", "method": {"name": "r²SCAN+rVV10", "program": "dft", "known_error": "In our tests on 74 crystals, 83 quadrupole couplings of various elements lay typically 10% from the measured ones, and within 25% four times in five, though small ones can be far off."}, "notes": ["The gradients are for atoms at rest. Vzz is the tensor's principal value of largest size. A coupling is the size of eQVzz/h, for the isotope's tabulated quadrupole moment Q (Stone, IAEA, INDC(NDS)-0833, 2021). A site's number counts its element's sites in the structure's order.", "Spin–orbit coupling is left out, which can move the gradients at and beside I. In our tests it moved some heavy elements' by next to nothing, and Bi's in Bi₂Se₃ by over half.", "Our tests had no ²H.", "The remaining notes are on the crystal's structure and ground state.", "The gap in r²SCAN+rVV10 is typically 20 to 30% too narrow, by our tests."], "structure": {"origin_choice": 2, "cell": {"a": 4.796, "c": 14.807}, "sites": [["K", "2c", 0.25, 0.25, 0.397], ["Ba", "2c", 0.25, 0.25, 0.9122], ["H", "2a", 0.75, 0.25, 0], ["I", "2c", 0.25, 0.25, 0.1688], ["I", "2c", 0.25, 0.25, 0.634]], "relaxed_in": "r²SCAN+rVV10", "starting_structure": "a calculated one from the Alexandria database"}, "values": {"sites": {"K": {"Vzz_1e21_V_per_m2": 0.22, "asymmetry": 0.0, "isotope": "39K", "quadrupole_coupling_size_MHz": 0.318, "highest_NQR_line_MHz": 0.159}, "Ba": {"Vzz_1e21_V_per_m2": 6.16, "asymmetry": 0.0, "isotope": "137Ba", "quadrupole_coupling_size_MHz": 35.2, "highest_NQR_line_MHz": 17.6}, "H": {"Vzz_1e21_V_per_m2": -0.061, "asymmetry": 0.0, "isotope": "2H", "quadrupole_coupling_size_MHz": 0.0042, "highest_NQR_line_MHz": 0.0032}, "I1": {"Vzz_1e21_V_per_m2": -4.16, "asymmetry": 0.0, "Vzz_axis": "along c (towards a neighbouring K)", "isotope": "127I", "quadrupole_coupling_size_MHz": 69.3, "highest_NQR_line_MHz": 20.8}, "I2": {"Vzz_1e21_V_per_m2": 5.09, "asymmetry": 0.0, "Vzz_axis": "along c (towards a neighbouring K)", "isotope": "127I", "quadrupole_coupling_size_MHz": 84.7, "highest_NQR_line_MHz": 25.4}}}, "ground_state": {"method": "r²SCAN+rVV10", "program": "dft", "energy_above_hull_meV_per_atom": 27, "magnetic_order": "none"}, "notes_on_the_results": {"notes": ["By Löwdin's projections, I1's p orbital along the axis of Vzz holds 1.82 electrons, and the two across it 1.78 each on average; I2's p orbital along the axis of Vzz holds 1.88 electrons, and the two across it 1.91 each on average. These counts move charge from anions to cations, so they compare only between sites with like neighbours, and to about 0.03 electron. In our tests an imbalance of under 0.2 electron followed the gradient poorly."]}, "run_times": {"this_property": ["r²SCAN+rVV10 single point with electric field gradients (10 atoms, 128 k-points): 19 s on 4 vCPUs (Intel Xeon).", "r²SCAN+rVV10 single point (10 atoms, 128 k-points): 40 s on 4 vCPUs (Intel Xeon).", "Together these used 3.9 vCPU-minutes."]}}